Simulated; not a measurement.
{"formula": "Ca3GeO", "space_group": "Pm-3m", "property": "barrier to an ion's migration", "of": {"ion": "O", "charge": -2, "mechanism": "interstitial", "path": "the easiest"}, "method": {"name": "r²SCAN in a supercell, on paths from nudged elastic bands in the learned potential PET-OMat", "program": "The DFT code, with UPET 0.3.1 and ASE 3.30 for the paths", "known_error": "For insulators' own interstitials we have compared only four barriers with measurements, and plain r²SCAN was 0.2 to 0.4 eV too low for F in three fluorites, and 0.06 for Ag in AgBr."}, "notes": ["The barrier is the least energy, above the lowest form of one isolated interstitial, at which the hops that were found join into an endless path. The energy to make the interstitial, its binding to other defects, and zero-point motion are left out.", "Within one search, any second potential only recalculates the energies, with no atom moved, and its figures aren't given here.", "The search follows a limited number of forms and hops, and can miss a lower path.", "Fixed settings of the search for hops, unless a run says otherwise: BFGS relaxes the defect's forms to 0.015 eV/Å or for 150 steps, whichever comes first. A band starts with 5 to 9 images between its ends, and has springs of 1 eV/Å² and the improved tangent. FIRE moves it to 0.3 eV/Å or for 25 steps, and then, with its top image climbing and looser limits for the others, to 0.04 eV/Å or for 80 steps. A band that passes a resting place is split there. A top image that hasn't settled is then moved on its own, by BFGS. A hop is given up if its ends relax to other places, if over 0.12 eV/Å is left on its top image, or if an atom jumps over 2.2 Å between images. In a larger cell BFGS relaxes each form and saddle to 0.01 eV/Å or for 110 steps, with a saddle kept from moving along its band. Any band still running 120 minutes into the search is stopped, and so is any relaxation at 180 minutes.", "Fixed settings of DFT's correction of a hop: it takes up to 10 quasi-Newton steps, which start from the potential's force constants and move no atom over 0.2 Å. They end once the next is predicted to change the energy by under 0.02 eV, or 0.06 after the last that is allowed, and that change is added. A saddle whose first forces reach 0.15 eV/Å (rms) is also tested by a step off it.", "The remaining notes are on the crystal's structure and ground state.", "A measured crystal that otherwise matches it is reported with a distortion to a lower symmetry, which the calculated one lacks."], "caution": "Some of these results are doubtful; see the notes after them.", "values": {"barrier_eV": 0.43, "path_crosses_the_crystal": "in all three directions", "hops_calculated_in_DFT": [{"between": "form A and form B", "length_Å": 1.28, "saddle_above_the_lowest_form_eV": 0.41}, {"between": "form B and form B", "length_Å": 1.13, "saddle_above_the_lowest_form_eV": 0.43}], "energy_above_the_lowest_form_eV": {"form A": 0.0, "form B": 0.39}, "neighbours_of_the_moving_ion": {"at_the_limiting_saddle": "4 Ca at 2.23 Å and 2 Ge at 2.77 to 2.95 Å", "nearest_other_atom_there": "O at 3.28 Å", "nearest_Ca_there_had_they_not_moved": "2.28 to 2.42 Å"}, "by_the_learned_potential_alone": {"barrier_without_size_correction_eV": 0.45, "energies_along_the_limiting_hop_without_size_correction_eV": [0.19, 0.21, 0.3, 0.45, 0.26, 0.23, 0.18], "limiting_hop_bows_by_Å": 0.0}}, "structure": {"cell": {"a": 4.704}, "sites": [["Ca", "3c", 0, 0.5, 0.5], ["Ge", "1a", 0, 0, 0], ["O", "1b", 0.5, 0.5, 0.5]], "relaxed_in": "r²SCAN", "starting_structure": "a calculated one from the Materials Project"}, "ground_state": {"method": "r²SCAN", "program": "dft", "energy_above_hull_meV_per_atom": 0, "magnetic_order": "none"}, "notes_on_the_results": {"notes": ["The supercell has 80 atoms and repeats every 13.3 Å, with the crystal's lattice held. The interstitial is made by adding O²⁻, against a uniform background charge, so no polaron goes with it. The crystal's gap is too narrow to tell whether the interstitial keeps that charge, or passes some of it to the bands. PET-MAD was tried first, but didn't reach the saddle of a hop that might decide the barrier.", "The potential's own values and the hops' lengths come from structures that the learned potential PET-OMat relaxed and DFT didn't. The potential was trained on PBE, and has no notion of charge.", "In PET-OMat the perfect supercell is slightly unstable: relaxed from small random shifts, its atoms end up to 0.30 Å from their sites, and its energy falls by 2.1 meV per atom, or 0.17 eV in all. The hops are those of the distorted supercell, with one of each kind standing for the rest.", "As the potential relaxes it in this supercell, without DFT, the interstitial can rest in several forms. Form A is at (0.00, 0.24, 0.24), with 1 Ge at 1.99 Å and 5 Ca at 2.24 to 2.47 Å. Form B, which is 0.19 eV higher, is at (0.00, 0.00, 0.38), with 1 Ge at 2.03 Å and 4 Ca at 2.33 Å.", "The barrier isn't corrected for the strain between the defect and its periodic copies, which is often worth 0.1 eV. The potential's correction, from a cell of 320 atoms (18.8 Å), wasn't applied, since the potential is too far from r²SCAN here.", "On the potential's interstitial and saddle, r²SCAN found forces of 0.10 eV/Å (rms). Relaxing them in r²SCAN moved atoms by up to 0.36 Å. That took 5 steps for the interstitial and 10 steps for the saddle.", "The remaining notes are on the crystal's structure and ground state.", "In r²SCAN, a gap as narrow as this crystal's is often half the real one, or less."]}, "run_times": {"this_property": ["The learned potential PET-MAD, relaxations and nudged elastic bands for an interstitial's hops (81 atoms, at least 1 path, minima and saddles relaxed again with 321 atoms): 3.1 min on 16 vCPUs (AMD EPYC).", "The learned potential PET-OMat, relaxations and nudged elastic bands for an interstitial's hops (81 atoms, at least 2 paths, minima and saddles relaxed again with 321 atoms): 6.3 min on 16 vCPUs (AMD EPYC).", "The learned potential PET-OMat, finite-difference Hessian to precondition DFT's steps, 4 runs (81 atoms): 54 to 55 s each on 4 vCPUs (AMD EPYC), summing to 3.6 min.", "r²SCAN single point, 22 runs (81 atoms, 4 k-points, charged cell): 25 to 80 s each on 16 vCPUs, summing to 14 min.", "Together these used 6.5 vCPU-hours."]}}